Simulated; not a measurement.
{"formula": "As", "space_group": "Cmce", "property": "Seebeck coefficient against doping and temperature", "of": {"carriers": "holes"}, "method": {"name": "Boltzmann equation at a constant relaxation time, on r²SCAN's bands with spin–orbit coupling and without rVV10", "program": "The DFT code and BoltzTraP2 26.3.1", "known_error": "In our tests on six undoped semimetals at 300 K, it had the wrong sign in four, and missed the measured coefficients by 9 to 177 μV/K. In later tests with the DFT code on ScAs and WSi₂, whose bands overlap by over 1 eV, it had the right signs, and missed their small coefficients by up to 7 μV/K. In our tests on 18 doped crystals with gaps under 1 eV in r²SCAN, it missed 76 measured coefficients by 24 μV/K in the median, and nine in ten by under 100."}, "notes": ["BoltzTraP2 interpolated the bands from 280 k-points that symmetry leaves distinct, and misses further points near the edges by about 2 meV.", "The undoped values hang on the gap, and the coefficient above all on the assumption that electrons and holes have the same relaxation time.", "Each mass is that of one parabolic band with as many holes and the same conductivity or Seebeck coefficient. Those are of the holes alone, and count the undoped crystal's own among them.", "The values without an axis are for grains of all orientations side by side.", "While one sign of carrier conducts, the coefficient depends on how the relaxation time changes with energy, and not on its length. The second set of values has scattering in proportion to the density of states, which in doped crystals missed measurements by more, nearly always falling short, and sometimes had the wrong sign.", "Doping only moves the Fermi level in the static crystal's bands, which is crude at 10²¹ per cm³. Phonon drag and polarons are left out, and whether the crystal can be so doped or so heated isn't calculated."], "caution": "Some of these results are doubtful; see the notes after them.", "structure": {"cell": {"a": 3.653, "b": 11.128, "c": 4.632}, "sites": [["As", "8f", 0, 0.1073, 0.0699]], "relaxed_in": "r²SCAN+rVV10", "starting_structure": "a measured one from the Crystallography Open Database"}, "values": {"net_doping_per_cm3": [1e+18, 1e+19, 1e+20, 1e+21], "seebeck_coefficient_microvolt_per_K": {"300 K": [8, 144, 59, null], "600 K": [-43, 48, 120, null], "900 K": [-52, -11, 158, 97]}, "seebeck_coefficient_with_scattering_by_density_of_states_microvolt_per_K": {"300 K": [-55, 61, 28, null], "600 K": [-59, -24, 49, null], "900 K": [-47, -36, 43, 34]}, "seebeck_coefficient_by_axis_microvolt_per_K": {"a": {"300 K": [138, 199, 76, null], "600 K": [87, 174, 156, null], "900 K": [54, 108, 220, 117]}, "b": {"300 K": [-118, 140, 67, null], "600 K": [-146, -61, 117, null], "900 K": [-151, -122, 108, 75]}, "c": {"300 K": [70, 138, 50, null], "600 K": [40, 104, 110, null], "900 K": [36, 72, 164, 95]}}, "conductivity_over_relaxation_time_1e18_per_ohm_m_s": {"300 K": [0.46, 0.98, 6.4, null], "600 K": [1.7, 1.7, 6.2, null], "900 K": [3.6, 3.5, 6.6, 59]}, "conductivity_over_relaxation_time_by_axis_1e18_per_ohm_m_s": {"a": {"300 K": [0.084, 0.27, 3.0, null], "600 K": [0.4, 0.51, 3.1, null], "900 K": [1.2, 1.2, 3.6, 48]}, "b": {"300 K": [0.48, 0.69, 5.7, null], "600 K": [2.3, 1.9, 5.6, null], "900 K": [5.2, 4.7, 5.9, 32]}, "c": {"300 K": [0.81, 2.0, 10, null], "600 K": [2.3, 2.6, 10, null], "900 K": [4.4, 4.6, 10, 95]}}, "undoped_seebeck_coefficient_microvolt_per_K": {"300 K": -44, "600 K": -53, "900 K": -57}, "undoped_seebeck_coefficient_with_scattering_by_density_of_states_microvolt_per_K": {"300 K": -76, "600 K": -62, "900 K": -48}, "undoped_seebeck_coefficient_by_axis_microvolt_per_K": {"a": {"300 K": 80, "600 K": 73, "900 K": 48}, "b": {"300 K": -158, "600 K": -152, "900 K": -154}, "c": {"300 K": 25, "600 K": 31, "900 K": 32}}, "undoped_conductivity_over_relaxation_time_1e18_per_ohm_m_s": {"300 K": 0.47, "600 K": 1.7, "900 K": 3.6}, "undoped_conductivity_over_relaxation_time_by_axis_1e18_per_ohm_m_s": {"a": {"300 K": 0.078, "600 K": 0.4, "900 K": 1.2}, "b": {"300 K": 0.55, "600 K": 2.4, "900 K": 5.3}, "c": {"300 K": 0.78, "600 K": 2.3, "900 K": 4.4}}, "undoped_carriers_of_each_sign_per_cm3": {"300 K": 1.7e+18, "600 K": 8.2e+18, "900 K": 2.1e+19}, "fermi_level_below_the_valence_band_top_eV": {"300 K": [-0.02, 0.03, 0.17, null], "600 K": [-0.03, 0.0, 0.16, null], "900 K": [-0.03, -0.01, 0.13, 0.49]}, "conductivity_mass_in_electron_masses": {"300 K": [0.27, 0.31, 0.44, null], "600 K": [0.37, 0.38, 0.45, null], "900 K": [0.42, 0.43, 0.46, 0.48]}, "seebeck_mass_in_electron_masses": {"300 K": [0.32, 0.34, 0.43, null], "600 K": [0.39, 0.4, 0.5, null], "900 K": [0.53, 0.53, 0.64, 1.2]}, "highest_power_factor_over_relaxation_time_1e10_W_per_m_K2_s": {"300 K": 12, "600 K": 34, "900 K": 57}, "doping_at_that_power_factor_per_cm3": {"300 K": 7e+20, "600 K": 8e+20, "900 K": 8e+20}, "seebeck_coefficient_at_that_power_factor_microvolt_per_K": {"300 K": 53, "600 K": 86, "900 K": 110}, "with_a_coefficient_of_at_least_100_microvolt_per_K": {"highest_power_factor_over_relaxation_time_1e10_W_per_m_K2_s": {"300 K": 2.5, "600 K": 29}, "doping_at_that_power_factor_per_cm3": {"300 K": 3e+19, "600 K": 5e+20}, "seebeck_coefficient_at_that_power_factor_microvolt_per_K": {"300 K": 108, "600 K": 100}}, "gap_of_these_bands_eV": 0.03}, "ground_state": {"method": "r²SCAN+rVV10", "program": "dft", "energy_above_hull_meV_per_atom": 0, "magnetic_order": "none"}, "notes_on_the_results": {"notes": ["The undoped crystal's own electrons and holes change the coefficient by 10 μV/K or more up to 10¹⁹ per cm³ at 300 K, up to 10¹⁹ at 600 K and up to 10²⁰ at 900 K, and the second set's often at heavier doping and lower temperature too. Those values, of which some even have their sign reversed, hang on the gap, and on giving electrons and holes the same relaxation time. r²SCAN usually makes a gap too narrow. HSE06 gives these bands a gap of 0.28 eV.", "The bands have a gap of 0.03 eV, against a gap or overlap of under 0.05 eV without spin–orbit coupling. A narrow gap or an overlap can change much with the method, and these results with it.", "Within 0.3 eV of their top, the valence bands have maxima at the zone-boundary point k = (0, 1, 0) (one valley). Here k is in the reciprocal axes of the conventional cell. Valleys with a barrier of under 15 meV between them count as one.", "If the real crystal has a gap, even HSE06 may leave it too narrow or closed, since the structure was relaxed without one, which can move the bonds that set it.", "A null Seebeck coefficient at one doping is where the Fermi level would lie over 0.5 eV beyond the gap, which wasn't calculated.", "The highest power factor is sought among the dopings of 10¹⁷ to 10²¹ per cm³ that give the coefficient the carriers' own sign, and leave the Fermi level within 0.5 eV of the gap. At 300 and 600 K its coefficient is under 100 μV/K in size, so the carriers' own conduction of heat would leave a poor thermoelectric.", "The remaining notes are on the crystal's structure and ground state.", "The ground state's bands, in r²SCAN+rVV10, touch or overlap only slightly, and that functional can close a real gap."]}, "run_times": {"this_property": ["r²SCAN single point, 2 runs (4 atoms): 6 s (120 k-points) and 27 s (2,160 k-points) on 4 vCPUs (AMD EPYC).", "r²SCAN single point with band energies, 2 runs (4 atoms, 480 k-points): 9 s (bands at 4 k-points) and 19 s (bands at 374 k-points) on 4 vCPUs (AMD EPYC).", "r²SCAN single point with band energies (4 atoms, 480 k-points, bands at 1,234 k-points): 10 s on 16 vCPUs (AMD EPYC).", "r²SCAN+SOC single point with band energies, 4 runs (4 atoms, 540 k-points): from 8 s (bands at 80 k-points) to 11 s (bands at 111 k-points) on 16 vCPUs (AMD EPYC), summing to 39 s.", "BoltzTraP2, band interpolation and Boltzmann transport (4 atoms, 5 bands, 280 irreducible k-points): 24 s on 4 vCPUs (AMD EPYC).", "BoltzTraP2, band interpolation and search for valleys (4 atoms, 5 bands, 280 irreducible k-points): 18 s on 4 vCPUs (AMD EPYC).", "Together these used 20 vCPU-minutes."]}}